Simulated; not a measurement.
{"formula": "Ba2NiMoO6", "space_group": "Fm-3m", "property": "barrier to an ion's migration", "of": {"ion": "O", "charge": -2, "mechanism": "vacancy", "path": "the easiest"}, "method": {"name": "r²SCAN+U (U = 2.4 eV on Ni and 2.7 eV on Mo) in a supercell, on paths from nudged elastic bands in the learned potential PET-OMat", "program": "The DFT code, with UPET 0.3.1 and ASE 3.30 for the paths", "known_error": "For doubly charged ions in magnets we have compared only two barriers with measurements, and r²SCAN+U was within the measured range for Co in CoO, and 0.4 eV above it for Ni in NiO, where half of that came from a saddle that ended in a higher electronic state."}, "notes": ["The barrier is the least energy, above the lowest form of one isolated vacancy, at which the hops that were found join into an endless path. The energy to make the vacancy, its binding to other defects, and zero-point motion are left out.", "The supercell has 80 atoms and repeats every 11.4 Å, with the crystal's lattice held. The vacancy is made by removing O²⁻, against a uniform background charge, so no polaron goes with it.", "The potential's own figures and the size corrections come from structures that the learned potential PET-OMat relaxed and DFT didn't. The potential was trained on PBE, and has no notion of charge.", "Each energy has its own size correction, for the strain between the defect and its periodic copies, which the potential finds in a cell of 320 atoms. By a sum over point charges, the charge's interaction with its copies makes the barrier too high by about 0.5 eV divided by the static permittivity, which wasn't calculated.", "To the potential this lattice is squeezed, with a mean pressure of 4.5 GPa, which can shift its own values. PET-OMat learned the oxides and fluorides of Mo and Ni with a Hubbard U. PET-OMat takes no spins as input, and learned mostly from parallel ones.", "The search follows a limited number of forms and hops, and can miss a lower path.", "Fixed settings of the search for hops, unless a run says otherwise: BFGS relaxes the defect's forms to 0.015 eV/Å or for 150 steps, whichever comes first. Each hop is first relaxed halfway along, in up to 5 of the roomiest ways past the atoms in between. Only hops that may bear on a barrier, and a few more, get a band, by one of those ways. Another way gets one only if its middle lies below that band's top, so a lower way can be missed. A band starts with 5 to 9 images between its ends, and has springs of 1 eV/Å² and the improved tangent. FIRE moves it to 0.3 eV/Å or for 25 steps, and then, with its top image climbing and looser limits for the others, to 0.04 eV/Å or for 80 steps. A band that passes a resting place is split there. A top image that hasn't settled is then moved on its own, by BFGS. A hop is given up if its ends relax to other places, if over 0.12 eV/Å is left on its top image, or if an atom jumps over 2.2 Å between images. In a larger cell BFGS relaxes each form and saddle to 0.01 eV/Å or for 110 steps, with a saddle kept from moving along its unstable mode, or along its band if none is found. It counts as lost there if its fastest atom's distance to one of its 4 nearest neighbours changes by over 0.3 Å. Any band still running 120 minutes into the search is stopped, and so is any relaxation at 180 minutes.", "Fixed settings of the denser bands in PET-OMat: up to 12 hops that still have no saddle, and may decide the easiest path or the barrier that was asked for, get such bands from two starts, and keep the lower. Those have 7 to 35 images between their ends, whatever number the run has set, and springs of 5 eV/Å². FIRE moves them whole for up to 250 steps, and only then do their top images climb, by BFGS. They are given up 220 minutes into the search, and in this potential the search's other two limits on time are 180 minutes longer than usual.", "Fixed settings of DFT's correction of a hop: it takes up to 10 quasi-Newton steps, which start from the potential's force constants and move no atom over 0.2 Å. They end once the next is predicted to change the energy by under 0.02 eV, or 0.06 after the last that is allowed, and that change is added. A saddle whose first forces reach 0.15 eV/Å (rms) is also tested by a step off it, if any step is left.", "The remaining notes are on the crystal's structure and ground state.", "In our tests on oxides of divalent Mn or Ni, the gap in r²SCAN with a U was mostly too narrow, by up to 1.8 eV.", "r²SCAN+U can choose the wrong magnetic order, or give one to a crystal that really has none."], "structure": {"cell": {"a": 8.068}, "sites": [["Ba", "8c", 0.25, 0.25, 0.25], ["Ni", "4a", 0, 0, 0], ["Mo", "4b", 0.5, 0.5, 0.5], ["O", "24e", 0.2613, 0, 0]], "relaxed_in": "r²SCAN+U (U = 2.4 eV on Ni and 2.7 eV on Mo)", "starting_structure": "a measured one from the Crystallography Open Database"}, "values": {"barrier_eV": 1.44, "path_crosses_the_crystal": "in all three directions", "hops_calculated_in_DFT": [{"between": "two O sites", "length_Å": 2.98, "direction": "along ⟨110⟩", "saddle_above_the_lowest_form_eV": 1.44}], "neighbours_of_the_moving_ion": {"at_the_limiting_saddle": "1 Ni at 1.82 Å and 2 Ba at 2.44 Å", "nearest_other_atom_there": "O at 2.80 Å", "nearest_Ni_there_had_they_not_moved": "1.64 Å", "nearest_Ni_when_it_is_on_its_lattice_site": "1 at 2.11 Å"}, "size_correction_in_the_barrier_eV": -0.04, "by_the_learned_potential_alone": {"barrier_eV": 1.6, "energies_along_the_limiting_hop_without_size_correction_eV": [0.0, 0.42, 1.28, 1.65, 1.26, 0.42, 0.01], "limiting_hop_bows_by_Å": 0.2}}, "ground_state": {"method": "r²SCAN+U", "program": "dft", "energy_above_hull_meV_per_atom": 0, "magnetic_order": "antiferromagnetic"}, "notes_on_the_results": {"notes": ["The path also needs 1 other kind of hop, with a lower saddle, which this calculation left to the potential.", "The supercell's net moment is 0.0 μB with the vacancy at rest, and 0.0 at the saddle. Each was started from one pattern of spins, and other states of the spins or orbitals, which weren't searched, could shift the barrier.", "On the potential's vacancy and saddle, r²SCAN+U found forces of 0.19 eV/Å (rms). Relaxing them in r²SCAN+U moved atoms by up to 0.06 Å. That took 1 step for the vacancy and 1 step for the saddle.", "Of 5 candidate hops, the potential has a finished band for 2. With no correction for the cell's size, it has the limiting hop's top at 1.65 eV. The lowest hop that this calculation left to the potential is one of 2.72 Å along ⟨110⟩, with its top at 0.48 eV. Those with no finished band include one of 4.04 Å along ⟨100⟩, whose roughly relaxed middle lies at 3.97 eV.", "In the supercell the potential has 1.65 eV for the saddle that limits its own easiest path, and on the same structures, with no atom moved, a second potential, MACE-MPA-0, has 1.60 eV."]}, "run_times": {"this_property": ["The learned potential PET-OMat, relaxations and nudged elastic bands for a vacancy's hops, then single points of the smaller cell in MACE-MPA-0 (79 atoms, at least 2 paths, minima and saddles relaxed again with 319 atoms): 2.7 min on 16 vCPUs (AMD EPYC).", "The learned potential PET-OMat, finite-difference Hessian to precondition DFT's steps, 2 runs (79 atoms): 67 to 68 s each on 4 vCPUs (AMD EPYC).", "r²SCAN+U single point, 5 runs (79 atoms, 1 k-point, spin-polarised, charged cell): 42 to 58 s each on 4 vCPUs, summing to 4.2 min.", "Together these used 69 vCPU-minutes."]}}